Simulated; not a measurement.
{"film": "amorphous In–Zn oxide (In:Zn = 1:3)", "defect": "one H in an oxygen vacancy", "method": "Plane-wave PAW DFT in VASP 6.6.1, with the potentials In_d, Ga_d_GW, Zn, O and H, at 450 eV, in a periodic amorphous cell of about 72 metal atoms, made self-consistent at the one k-point (¼, ¼, ¼). Each run begins with a rough one in PBEsol, which in a charged cell gives a BRMIX warning, as it starts from neutral atoms. Every run is a single point at a structure that r²SCAN relaxed in our DFT code, in a cell that a learned potential had quenched. A defect's structure is a minimum from a search about one site. It needn't be the lowest there, nor its charge the stable one. The cell has one defect for about 100 O, and a uniform background cancels any charge. Its O are matched to the perfect film's by the least movement, which also names any vacant site, and a distance from the defect is from the nearest of that site and its H. r²SCAN and LAK are meta-GGAs, and HSE06 is a screened hybrid. A quadrupole coupling, as NMR sees it, is C_Q = eQV_zz/h, where V_zz is the largest principal value in size of the electric field gradient at the nucleus, with the atoms at rest and no spin. η is that tensor's asymmetry, from 0 to 1, and near 1 the sign of C_Q means little. Q is 2.85783 for ²H, −25.58 for ¹⁷O, 772 for ¹¹⁵In, 107 for ⁷¹Ga and 122 for ⁶⁷Zn, in mb (Pyykkö, Mol. Phys. 116, 1328, 2018), the last good to 8%. The cores are frozen, so their polarisation is left out. The atoms described are any H, any hydroxyl's O, the nearest metal to any H on metal and, where electrons are trapped, the nearby metal or pair of metals whose spheres gain most s electrons in r²SCAN. Beside an H, those must also match the metals that hold the electrons in our DFT code. If that leaves no O or no metal, the most changed one is added, which is that within 4 Å whose 1s level the defect moves most, up or down. In, Ga and Zn count as bonded to O within 2.65, 2.35 and 2.5 Å, and to H within 2.45, 2.2 and 2.25, and H to O within 1.3.", "film's_making": "The film is modelled by 7 cubic, periodic and stoichiometric cells of 153 atoms, with no surface and no hydrogen of their own. A learned potential cooled each from a melt, at 30 K/ps from 1,900 to 700 K, at no pressure. Most compositions were cooled more slowly, but those like this one then tend to crystallise. 3 more of this film's cells were dropped for beginning to crystallise. r²SCAN relaxed the cells to zero pressure, though a cube keeps a shear stress of about 1 GPa, and aged them: it put a vacancy (neutral, and +2) or a proton at each O, or a hydride beside each metal atom, relaxed, undid that and relaxed again, and kept any form that was over 0.04 eV lower with no O–O or metal–metal bond. A wider search can still find lower ones. A sputtered or ALD film isn't made so, and its structure may differ.", "known_errors": "Against PySCF's r²SCAN with all electrons in 11 small molecules, the gradients at In, Ga and Zn were on average 10 to 12% too small with the usual potentials, and 2 to 4% with semicore ones, which free the next s and p shells. With either they were about 4% too small at O, and 3% too large at H. In four cells of amorphous InGaZnO₄, semicore potentials raised In's by 10%, Ga's by 9% and Zn's by 4%. No value here is corrected for that. In five defects' cells with the usual potentials, a cutoff of 600 eV or four k-points moved an element's in r²SCAN by under 1% on average. No larger cell was tried, and no second code has repeated a film.", "lab_check": "Against seven measured couplings of Zn, Ga and O in crystalline oxides and hydroxides, r²SCAN's median miss was 20%, which misses our bar of 15%, LAK's 20% and HSE06's 18%. r²SCAN's were 20 to 26% too small at three Ga, 43% at the one Zn, and up to 17% too large at three O. With semicore potentials, which we tried afterwards, its median miss was 18%. We found none at In or H, or in a film.", "series": "Quadrupole couplings: single H atoms in oxygen vacancies in amorphous In–Zn oxide (In:Zn = 1:3)", "cell": {"name": "cell 6, site 146", "atoms_with_no_defect": "In18 Zn54 O81", "side_Å": 12.46, "film's_density_g/cm³": 6.03}, "charge": "+1", "hydrogen_is": "H on metal", "metals_about_the_vacant_site_in_the_perfect_film": "InZn3", "atoms_within_4_Å_of_the_defect_or_described_below,_by_their_numbers_in_this_cell,_xyz_in_Å": "the vacant site: -0.20 -0.11 0.63; H 152: 0.00 0.00 0.00; Zn 23: 0.81 1.32 -0.59; Zn 67: -1.55 0.06 -0.87; In 7: 0.46 -2.36 1.05; O 118: -2.25 1.45 0.40; Zn 54: -1.76 1.62 2.27; O 127: -1.06 -0.45 -2.67; O 149: -0.32 -2.83 -0.76; O 119: 2.44 -1.71 0.33; O 109: 2.55 1.64 0.14; O 108: -1.76 -2.55 1.70; O 138: 1.38 1.34 -2.56; O 114: -2.24 0.04 3.10; O 92: 0.53 -2.07 3.12; O 72: 0.12 3.17 -0.72; Zn 56: 3.16 -0.01 0.93; Zn 27: 0.75 -0.45 -3.33; Zn 66: 0.69 -0.43 3.98; Zn 64: -3.21 -1.28 2.06; Zn 19: -1.84 2.93 -0.73; Zn 30: 2.93 -1.61 -1.58; Zn 37: -2.04 -3.35 -0.05; O 82: -3.37 0.34 -1.72; O 77: -0.80 3.19 2.43", "nuclei": [{"nucleus": "²H of atom 152", "is": "an H on metal", "neighbours_(and_how_many_O_each_metal_has)": "Zn at 1.65 Å (3 O), Zn at 1.78 Å (3 O); nearest O at 2.70 and 2.90 Å", "C_Q_MHz": {"r²SCAN": -0.04, "LAK": -0.041, "HSE06": -0.042}, "η": {"r²SCAN": 0.99, "LAK": 0.98, "HSE06": 0.95}}, {"nucleus": "¹⁷O of atom 118", "is": "the most changed O within 4 Å", "neighbours_(and_how_many_O_each_metal_has)": "Zn at 1.91 Å (4 O), Zn at 1.94 Å (3 O), Zn at 2.00 Å (3 O), In at 2.16 Å (5 O)", "from_the_defect_Å": 2.59, "in_the_perfect_film": "Zn at 1.89 Å (4 O), Zn at 1.93 Å (4 O), Zn at 2.09 Å (4 O), In at 2.11 Å (5 O)", "moved_from_there_Å": 0.16, "in_the_perfect_film_in_r²SCAN": {"C_Q_MHz": 2.15, "η": 0.93}, "C_Q_MHz": {"r²SCAN": -1.52, "LAK": -1.47, "HSE06": -1.53}, "η": {"r²SCAN": 0.71, "LAK": 0.8, "HSE06": 0.58}}, {"nucleus": "⁶⁷Zn of atom 23", "is": "the nearest metal to an H on metal", "neighbours": "O at 1.91, 1.98 and 2.06 Å; H at 1.65 Å; nearest metal Zn at 2.69 Å", "from_the_defect_Å": 1.65, "in_the_perfect_film": "O at 1.88, 1.93, 1.99 and 2.19 Å; nearest metal Zn at 2.72 Å", "moved_from_there_Å": 0.94, "in_the_perfect_film_in_r²SCAN": {"C_Q_MHz": 30.8, "η": 0.52}, "C_Q_MHz": {"r²SCAN": 14.2, "LAK": 14.6, "HSE06": 14.9}, "η": {"r²SCAN": 0.55, "LAK": 0.55, "HSE06": 0.6}}], "other_atoms_within_4_Å": {"columns": "the atom (and its neighbours), its distance from the defect in Å, C_Q in MHz in the perfect film in r²SCAN, the same here in r²SCAN, LAK and HSE06, and η here in r²SCAN", "rows": ["Zn 67 (3 O and 1 H, was 4 O) 1.78 48.3 50.7 51.8 51.4 0.23", "In 7 (5 O, was 6 O) 2.38 -205 -324 -322 -346 0.69", "Zn 54 (3 O, was 4 O) 2.85 28.7 52.4 53.4 53.4 0.55", "O 127 (InZn3) 2.90 0.73 0.80 0.86 0.78 0.64", "O 149 (InZn2) 2.95 4.07 -3.70 -3.43 -3.95 0.99", "O 119 (In2Zn2) 3.00 1.08 1.39 1.32 1.49 0.58", "O 109 (Zn4) 3.03 1.64 -1.51 -1.39 -1.55 0.33", "O 108 (InZn3) 3.08 3.32 3.03 2.80 3.18 0.54", "O 138 (InZn3, was In2Zn2) 3.20 3.79 -1.64 -1.53 -1.74 0.38", "O 114 (InZn2) 3.21 4.84 4.37 4.00 4.57 0.09", "O 92 (InZn3) 3.25 2.77 3.28 3.19 3.38 0.24", "O 72 (InZn3) 3.25 -2.43 -2.07 -1.91 -2.20 0.69", "Zn 56 (4 O) 3.29 15.2 15.5 15.7 15.8 0.65", "Zn 27 (4 O) 3.44 7.4 10.5 10.6 10.9 0.55", "Zn 66 (3 O) 3.48 54.7 54.2 55.0 54.9 0.33", "Zn 64 (4 O) 3.53 16.9 16.3 16.5 16.6 0.86", "Zn 19 (4 O) 3.54 23.6 22.7 23.0 23.2 0.56", "Zn 30 (4 O) 3.70 15.1 12.7 13.0 12.8 0.51", "Zn 37 (4 O) 3.79 22.3 23.3 23.8 23.7 0.28", "O 82 (In2Zn2) 3.79 1.12 1.18 1.08 1.31 0.16", "O 77 (Zn3, was Zn4) 3.81 3.59 3.21 2.89 3.37 0.73"]}, "run_times": ["r²SCAN ground state, with core levels and field gradients, in VASP, 2 runs (153 atoms): 536 to 537 s each on 16 vCPUs (AMD EPYC, Intel Xeon).", "LAK ground state, with core levels and field gradients, in VASP (153 atoms): 631 s on 16 vCPUs (Intel Xeon).", "HSE06 ground state, with core levels and field gradients, in VASP (153 atoms): 2,627 s on 16 vCPUs (AMD EPYC)."]}